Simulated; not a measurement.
{"formula": "BaRh3As2", "space_group": "C2/m", "property": "plasma frequency and Fermi velocity", "method": {"name": "r²SCAN", "program": "The DFT code and BoltzTraP2 26.3.1", "known_error": "In our tests on 28 metals, its plasma frequencies missed the measured ones by 13% in the median and were mostly too high, most of all in the magnets Fe and FeSn, at 1.7 and 2.6 times the measured."}, "notes": ["BoltzTraP2 interpolated the bands from 1986 irreducible k-points. The sums over the Fermi surface are at 300 K, without spin–orbit coupling. The plasma frequency is Drude's, unscreened. All electrons are taken to have one mean free path λ, which isn't calculated. Correlations that make electrons heavier are left out."], "values": {"plasma_frequency_eV": 2.58, "rms_fermi_velocity_1e5_m_per_s": 2.99, "resistivity_times_mean_free_path_1e-16_ohm_m2": 23.9, "lowest_plasma_frequency_eV": 1.52, "highest_plasma_frequency_eV": 3.09, "resistivity_times_mean_free_path_along_best_axis_1e-16_ohm_m2": 16.9, "resistivity_times_mean_free_path_along_worst_axis_1e-16_ohm_m2": 60.2}, "structure": {"cell": {"a": 15.443, "b": 4.087, "c": 8.308, "beta": 114.57}, "sites": [["Ba", "4i", 0.1444, 0, 0.0646], ["Rh", "4i", 0.0457, 0, 0.3894], ["Rh", "4i", 0.3129, 0, 0.5596], ["Rh", "4i", 0.4049, 0, 0.3397], ["As", "4i", 0.1856, 0, 0.6625], ["As", "4i", 0.4764, 0, 0.7761]], "relaxed_in": "r²SCAN", "starting_structure": "a calculated one from the Alexandria database"}, "ground_state": {"method": "r²SCAN", "program": "dft", "energy_above_hull_meV_per_atom": 35, "magnetic_order": "none"}, "notes_on_the_results": {"notes": ["The plasma frequency is 3.09 eV along b, 2.83 at 13° from a and 1.52 at 13° from the normal to the ab plane, with a root mean square of 2.58. On their own k-mesh, these sums have 0.56 states per eV and atom at the Fermi level.", "The resistivity times λ is 16.9 × 10⁻¹⁶ Ω m² along b, 20.1 at 14° from a and 60.2 at 14° from the normal to the ab plane, with a harmonic mean of 23.9."]}, "run_times": {"this_property": ["r²SCAN single point with band energies, 8 runs (12 atoms, 200 k-points): from 14 s (bands at 112 k-points) to 50 s (bands at 993 k-points) on 16 vCPUs (AMD EPYC), summing to 3.8 min.", "BoltzTraP2, band interpolation and Boltzmann transport, 4 runs (12 atoms, 7 bands): from 3 s (112 irreducible k-points) to 25 s (1,986 irreducible k-points) on 4 vCPUs (AMD EPYC), summing to 35 s.", "Together these used 62 vCPU-minutes."]}}